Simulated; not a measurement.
{"formula": "Na2S·5H2O", "space_group": "Cmcm", "property": "orbital make-up of the electronic states", "method": {"name": "r²SCAN+rVV10, with Löwdin's projections of the states", "program": "our DFT code", "known_error": "In our tests on 61 crystals, our DFT code and VASP agreed within 0.05 eV on a centre and 1 point on a share nine times in ten, but another choice of orbitals often changes a share by 10 to 60% of itself, and typically moves a centre by 0.1 eV, or by 0.3 for an early metal's d and 0.7 for a metal's p."}, "notes": ["Our DFT code projects the states on free atoms' orbitals, made orthogonal by Löwdin's method, and our own script averages over energy, so counts and shares are approximate.", "A shell's centre is the mean energy of the middle 80% of its filled states, over all its element's atoms, and its marks are the means around their 10% and 90% points. Its count includes its share of the bonds, so a formally empty shell has one too.", "What a shell has below the lowest energy that is counted, as in the 2s bands of N, O and F, is left out, so its count can be short.", "Energies are from the valence-band top, and states are counted down to −12 eV. A shell may have gaps between its marks, so its centre is a mean and needn't be a level. Weight in a distant band can pull a mark far out, and the centre too.", "The shares of the highest filled and the lowest empty state are means over any states that are degenerate with them. Those within 0.3 eV can differ, since a flatter band nearby can outweigh that state.", "The remaining notes are on the crystal's structure and ground state.", "The gap in r²SCAN+rVV10 is typically 20 to 30% too narrow, by our tests."], "caution": "Some of these results are doubtful; see the notes after them.", "values": {"filled_shells": {"O 2p": {"electrons_per_atom": 5.0, "centre_eV": -4.54, "lower_mark_eV": -8.1, "upper_mark_eV": -2.1}, "H 1s": {"electrons_per_atom": 0.4, "centre_eV": -7.43, "lower_mark_eV": -9.3, "upper_mark_eV": -3.2}, "S 3p": {"electrons_per_atom": 5.1, "centre_eV": -0.26, "lower_mark_eV": -1.1, "upper_mark_eV": -0.1}}, "shares_within_0.3_eV_of_the_valence_band_top_percent": {"S 3p": 83, "O 2p": 11, "H 1s": 4, "the rest": 2}, "shares_within_0.3_eV_of_the_conduction_band_bottom_percent": {"H 1s": 29, "O 2p": 3, "S 3p": 1, "the rest": 66}, "shares_of_the_highest_filled_state_percent": {"S 3p": 87, "O 2p": 8, "H 1s": 3, "the rest": 2}, "shares_of_the_lowest_empty_state_percent": {"H 1s": 28, "O 2p": 2, "the rest": 69}}, "structure": {"cell": {"a": 6.375, "b": 12.357, "c": 8.562}, "sites": [["Na", "4a", 0, 0, 0], ["Na", "4c", 0, 0.4546, 0.25], ["O", "4c", 0, 0.0919, 0.25], ["O", "16h", 0.2404, 0.3774, 0.074], ["H", "8g", 0.1237, 0.1386, 0.25], ["H", "16h", 0.1725, 0.3512, 0.5218], ["H", "16h", 0.1863, 0.1848, 0.6206], ["S", "4c", 0, 0.6867, 0.25]], "relaxed_in": "r²SCAN+rVV10", "starting_structure": "a measured one from the Crystallography Open Database"}, "ground_state": {"method": "r²SCAN+rVV10", "program": "our DFT code", "energy_above_hull_meV_per_atom": 0, "magnetic_order": "none"}, "notes_on_the_results": {"notes": ["The rest of the states lies in shells that aren't named, such as most elements' outer s, or in no orbital, as between the atoms. At the conduction-band bottom it is so large that the named shells are a poor description. Most metals' empty p shells aren't projected on, so their neighbours' counts and shares take in part of that weight."]}, "run_times": {"this_property": ["Our DFT code, r²SCAN+rVV10 single point with density of states (36 atoms, 75 k-points, 700-point k-mesh for the density of states): 27 s on 16 vCPUs (AMD EPYC)."]}}